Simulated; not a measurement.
{"series": "Ions by the loss of X from Cu(dmap)X, in the gas", "what_changes": "the ligand X", "about": "These values are gathered from the members' own records, and the series may have further members that aren't given here. A pair of members is compared in the methods that have both. The methods disagree on it if two put it in opposite orders, each by more than any stated margin, and it's otherwise too close to tell if one is within that margin. Signs are counted likewise. A percentage is null where the mean size is within the margin. Agreement between methods doesn't show that they're right.", "quantities": [{"quantity": "the threshold at 0 K of dissociative attachment, with the electron on what is lost, in eV", "methods_and_checks": ["A threshold is the least energy that an electron has to bring for the parts at rest, with no barrier or resonance calculated, and a negative one means that the step gives out energy. Single points in PySCF, in a triple-zeta basis with diffuse functions (quadruple zeta for CCSD(T)), on ωB97X-D3(BJ) structures, with a shared spin–orbit shift and, unless the value is vertical, zero-point energy. A member may never have been made. Each ion has the lowest form that any start reached. Other isomers weren't searched for, and may lie lower. Thresholds of attachment aren't checked against measurements."], "members": [{"member": "e⁻ + CuH(dmap) → Cu(dmap) + H⁻ (X = H)", "ωB97M-V": 1.54, "PBE0-D3(BJ)": 1.79, "r²SCAN-D4": 2.0, "B2GP-PLYP-D3(BJ)": 1.14}, {"member": "e⁻ + CuF(dmap) → Cu(dmap) + F⁻ (X = F)", "ωB97M-V": 1.15, "PBE0-D3(BJ)": 1.34, "r²SCAN-D4": 1.6, "B2GP-PLYP-D3(BJ)": 0.58}, {"member": "e⁻ + Cu(OH)(dmap) → Cu(dmap) + OH⁻ (X = OH, hydroxo)", "ωB97M-V": 1.58, "PBE0-D3(BJ)": 1.8, "r²SCAN-D4": 2.03, "B2GP-PLYP-D3(BJ)": 1.0}, {"member": "e⁻ + Cu(dmap)2 → Cu(dmap) + dmap⁻ (X = dmap, 1-dimethylamino-2-propoxo)", "ωB97M-V": 1.9, "PBE0-D3(BJ)": 2.02, "r²SCAN-D4": 2.24, "B2GP-PLYP-D3(BJ)": 1.44}], "agreement": {"margin": 0.05, "all methods": {"on_each_member's_sign": {"agree": 4, "disagree": 0}, "on_each_pair's_order": {"agree": 5, "disagree": 0, "too_close_to_tell": 1}}, "PBE0-D3(BJ) against ωB97M-V": {"on_each_member's_sign": {"agree": 4, "disagree": 0}, "on_each_pair's_order": {"agree": 5, "disagree": 0, "too_close_to_tell": 1}, "mean_difference": 0.195, "mean_absolute_difference_as_percent_of_the_mean_size": 12.6, "mean_absolute_difference_in_changes_between_members_as_percent_of_their_mean_size": 18.3}, "r²SCAN-D4 against ωB97M-V": {"on_each_member's_sign": {"agree": 4, "disagree": 0}, "on_each_pair's_order": {"agree": 5, "disagree": 0, "too_close_to_tell": 1}, "mean_difference": 0.425, "mean_absolute_difference_as_percent_of_the_mean_size": 27.6, "mean_absolute_difference_in_changes_between_members_as_percent_of_their_mean_size": 15.7}, "B2GP-PLYP-D3(BJ) against ωB97M-V": {"on_each_member's_sign": {"agree": 4, "disagree": 0}, "on_each_pair's_order": {"agree": 5, "disagree": 0, "too_close_to_tell": 1}, "mean_difference": -0.503, "mean_absolute_difference_as_percent_of_the_mean_size": 32.6, "mean_absolute_difference_in_changes_between_members_as_percent_of_their_mean_size": 28.4}}}, {"quantity": "the threshold at 0 K of dissociative ionisation, in eV", "methods_and_checks": ["A threshold is the least energy that an electron has to bring for the parts at rest, with no barrier or resonance calculated, and a negative one means that the step gives out energy. Single points in PySCF, in a triple-zeta basis with diffuse functions (quadruple zeta for CCSD(T)), on ωB97X-D3(BJ) structures, with a shared spin–orbit shift and, unless the value is vertical, zero-point energy. A member may never have been made. Each ion has the lowest form that any start reached. Other isomers weren't searched for, and may lie lower. The check that follows covers only the members that are marked as within it. On 16 measured thresholds of dissociative ionisation (of halomethanes, three hydrides and three carbonyls), ωB97M-V is off by a mean of 0.25 eV (2.1%), which passes the limit of 3% that was set beforehand, as do its trends."], "members": [{"member": "e⁻ + CuH(dmap) → Cu(dmap)⁺ + H + 2 e⁻ (X = H)", "ωB97M-V": 9.35, "PBE0-D3(BJ)": 9.2, "r²SCAN-D4": 9.33, "B2GP-PLYP-D3(BJ)": 9.27}, {"member": "e⁻ + CuF(dmap) → Cu(dmap)⁺ + F + 2 e⁻ (X = F)", "ωB97M-V": 11.53, "PBE0-D3(BJ)": 11.38, "r²SCAN-D4": 11.53, "B2GP-PLYP-D3(BJ)": 11.55}, {"member": "e⁻ + Cu(OH)(dmap) → Cu(dmap)⁺ + OH + 2 e⁻ (X = OH, hydroxo)", "ωB97M-V": 10.33, "PBE0-D3(BJ)": 10.2, "r²SCAN-D4": 10.29, "B2GP-PLYP-D3(BJ)": 10.36}, {"member": "e⁻ + Cu(dmap)2 → Cu(dmap)⁺ + dmap + 2 e⁻ (X = dmap, 1-dimethylamino-2-propoxo)", "ωB97M-V": 10.75, "PBE0-D3(BJ)": 10.46, "r²SCAN-D4": 10.45, "B2GP-PLYP-D3(BJ)": 10.94}], "agreement": {"margin": 0.05, "all methods": {"on_each_member's_sign": {"agree": 4, "disagree": 0}, "on_each_pair's_order": {"agree": 6, "disagree": 0}}, "PBE0-D3(BJ) against ωB97M-V": {"on_each_member's_sign": {"agree": 4, "disagree": 0}, "on_each_pair's_order": {"agree": 6, "disagree": 0}, "mean_difference": -0.18, "mean_absolute_difference_as_percent_of_the_mean_size": 1.7, "mean_absolute_difference_in_changes_between_members_as_percent_of_their_mean_size": 6.9}, "r²SCAN-D4 against ωB97M-V": {"on_each_member's_sign": {"agree": 4, "disagree": 0}, "on_each_pair's_order": {"agree": 6, "disagree": 0}, "mean_difference": -0.09, "mean_absolute_difference_as_percent_of_the_mean_size": 0.9, "mean_absolute_difference_in_changes_between_members_as_percent_of_their_mean_size": 13.2}, "B2GP-PLYP-D3(BJ) against ωB97M-V": {"on_each_member's_sign": {"agree": 4, "disagree": 0}, "on_each_pair's_order": {"agree": 6, "disagree": 0}, "mean_difference": 0.04, "mean_absolute_difference_as_percent_of_the_mean_size": 0.8, "mean_absolute_difference_in_changes_between_members_as_percent_of_their_mean_size": 11.8}}}, {"quantity": "the threshold at 0 K of dissociative attachment, with the electron on what remains, in eV", "methods_and_checks": ["A threshold is the least energy that an electron has to bring for the parts at rest, with no barrier or resonance calculated, and a negative one means that the step gives out energy. Single points in PySCF, in a triple-zeta basis with diffuse functions (quadruple zeta for CCSD(T)), on ωB97X-D3(BJ) structures, with a shared spin–orbit shift and, unless the value is vertical, zero-point energy. A member may never have been made. Each ion has the lowest form that any start reached. Other isomers weren't searched for, and may lie lower. Thresholds of attachment aren't checked against measurements."], "members": [{"member": "e⁻ + CuH(dmap) → Cu(dmap)⁻ + H (X = H)", "ωB97M-V": 1.93, "PBE0-D3(BJ)": 1.86, "r²SCAN-D4": 2.03, "B2GP-PLYP-D3(BJ)": 1.3}, {"member": "e⁻ + CuF(dmap) → Cu(dmap)⁻ + F (X = F)", "ωB97M-V": 4.11, "PBE0-D3(BJ)": 4.05, "r²SCAN-D4": 4.24, "B2GP-PLYP-D3(BJ)": 3.58}, {"member": "e⁻ + Cu(OH)(dmap) → Cu(dmap)⁻ + OH (X = OH, hydroxo)", "ωB97M-V": 2.91, "PBE0-D3(BJ)": 2.86, "r²SCAN-D4": 3.0, "B2GP-PLYP-D3(BJ)": 2.39}, {"member": "e⁻ + Cu(dmap)2 → Cu(dmap)⁻ + dmap (X = dmap, 1-dimethylamino-2-propoxo)", "ωB97M-V": 3.32, "PBE0-D3(BJ)": 3.13, "r²SCAN-D4": 3.15, "B2GP-PLYP-D3(BJ)": 2.97}], "agreement": {"margin": 0.05, "all methods": {"on_each_member's_sign": {"agree": 4, "disagree": 0}, "on_each_pair's_order": {"agree": 6, "disagree": 0}}, "PBE0-D3(BJ) against ωB97M-V": {"on_each_member's_sign": {"agree": 4, "disagree": 0}, "on_each_pair's_order": {"agree": 6, "disagree": 0}, "mean_difference": -0.0925, "mean_absolute_difference_as_percent_of_the_mean_size": 3.0, "mean_absolute_difference_in_changes_between_members_as_percent_of_their_mean_size": 6.2}, "r²SCAN-D4 against ωB97M-V": {"on_each_member's_sign": {"agree": 4, "disagree": 0}, "on_each_pair's_order": {"agree": 6, "disagree": 0}, "mean_difference": 0.0375, "mean_absolute_difference_as_percent_of_the_mean_size": 4.0, "mean_absolute_difference_in_changes_between_members_as_percent_of_their_mean_size": 13.1}, "B2GP-PLYP-D3(BJ) against ωB97M-V": {"on_each_member's_sign": {"agree": 4, "disagree": 0}, "on_each_pair's_order": {"agree": 6, "disagree": 0}, "mean_difference": -0.507, "mean_absolute_difference_as_percent_of_the_mean_size": 16.5, "mean_absolute_difference_in_changes_between_members_as_percent_of_their_mean_size": 12.2}}}]}